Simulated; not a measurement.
{"formula": "EuCo3O6", "space_group": "C2/m", "property": "band gap", "method": {"name": "HSE06, without phonons or spin–orbit coupling", "program": "dft", "known_error": "We have no test on trivalent europium, whose empty 4f level may set the gap, and in our tests on three chalcogenides of divalent europium, whose gaps start from 4f levels, HSE06 was 1 to 1.5 eV narrower than the measured gap."}, "notes": ["The least direct gap is taken within one spin.", "If this gap lies between the filled and the empty d levels of Co, HSE06 may overstate it, since in pyrite it sets such levels over 1 eV farther apart than GW does (Zhang and Jiang, 2021, Front. Chem. 9, 747972).", "HSE06's band edges were sought on its k-mesh, at points where the ground state's bands lie at or near their edges, and where its own levels pointed to a narrower gap. So a place that symmetry doesn't fix is usually taken from those bands, and is only rough.", "HSE06 with spin–orbit coupling isn't set up here for magnets.", "Spin–orbit coupling, which is left out, splits a partly filled f shell, and may change this gap markedly.", "Coordinates of k are in the reciprocal axes of the conventional cell.", "The remaining notes are on the crystal's structure and ground state.", "r²SCAN can make the volume of a compound of divalent Eu 5% too small. It also binds trivalent Eu too weakly, by about 0.6 eV for each Eu atom beyond its usual error, in our test against measurement.", "r²SCAN+U can choose the wrong magnetic order, or give one to a crystal that really has none."], "caution": "The crystal's structure or ground state is in some doubt; see the notes after the results.", "values": {"band_gap_eV": 2.13, "gap_type": "indirect, but nearly direct", "valence_top_at": "near k = (0.29, 0, −0.57)", "conduction_bottom_at": "zone-boundary point k = (0, 0, 0.5)", "least_direct_gap_eV": 2.15, "least_direct_gap_at": "near k = (0.29, 0, −0.5)", "band_gap_with_spin_orbit_eV": null, "sizes_of_the_largest_moments_within_atomic_spheres_μB": {"Eu": 5.91}}, "structure": {"cell": {"a": 4.886, "b": 8.444, "c": 5.65, "beta": 107.26}, "sites": [["Eu", "2a", 0, 0, 0], ["Co", "2d", 0, 0.5, 0.5], ["Co", "4h", 0, 0.1675, 0.5], ["O", "4i", 0.229, 0, 0.6849], ["O", "8j", 0.2324, 0.3345, 0.6864]], "relaxed_in": "r²SCAN+U (U = 2.3 eV on Co)", "starting_structure": "a guess, made by putting other elements into another crystal's structure, and relaxing or resizing it with learned potentials"}, "ground_state": {"method": "r²SCAN+U", "program": "dft", "energy_above_hull_meV_per_atom": 23, "band_gap_eV": 0.0, "magnetic_order": "ferromagnetic", "kind_of_order_is_decided_in_this_method": false}, "notes_on_the_results": {"notes": ["Both edges belong to the majority spin.", "The structure was relaxed as a metal's, since r²SCAN+U leaves it no gap.", "The remaining notes are on the crystal's structure and ground state.", "Its Eu has a moment of about 6 μB, which marks it as trivalent, or nearly so. The real trivalent ion has no moment in its ground state, since its orbital moment, which is left out here, cancels its spin. r²SCAN+U also puts its one empty majority-spin 4f level at or just above the Fermi level, which closes any real gap or makes it far too narrow.", "The magnetic order is undecided, since the states that were compared may fill their orbitals differently.", "r²SCAN puts europium's filled 4f states too high, which often closes a gap, and then makes its magnetic order unreliable. In that functional the crystal's electrons nearly fill whole bands, so the real one may well be a semiconductor."]}, "run_times": {"this_property": ["HSE06 single point with band energies, 2 runs (10 atoms, 180 k-points, spin-polarised): 51 s (bands at 10 k-points) and 95 s (bands at 9 k-points) on 16 vCPUs."]}}